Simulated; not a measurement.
{"formula": "Cu6Au2Ge", "space_group": "P2/m", "property": "Bader charges", "method": {"name": "r²SCAN, with Bader's analysis of the density", "program": "our DFT code", "known_error": "In our tests on over 100 crystals, our DFT code's and VASP's mean charges of an element differed by 0.01 e in the median, and by about 0.3 e at most, in perchlorates, where our DFT code's match a calculation with all the electrons."}, "notes": ["Sites are numbered by element in the order of the structure's list, and are given only where an element's atoms differ by 0.05 e or more.", "A Bader charge is not an oxidation state: in a salt it's usually smaller, and in an alloy it also counts how the atoms share the space.", "Our own script averages the atoms' charges, and gives any maximum of the density on a bond between two like atoms of a non-metal or metalloid to those atoms.", "Electrons between the atoms, as in an electride, count as an atom's unless the density has a maximum there.", "The values leave out spin–orbit coupling."], "values": {"mean_charges_e": {"Cu": 0.15, "Au": -0.41, "Ge": -0.06}, "charges_of_unlike_sites_e": {"Cu1": 0.19, "Cu2": 0.17, "Cu3": 0.08}, "mean_basin_volumes_Å3": {"Cu": 11.9, "Au": 18.0, "Ge": 15.3}}, "structure": {"cell": {"a": 6.279, "b": 2.714, "c": 7.386, "beta": 102.36}, "sites": [["Cu", "2m", 0.0062, 0, 0.6806], ["Cu", "2m", 0.382, 0, 0.2155], ["Cu", "2n", 0.3112, 0.5, 0.9086], ["Au", "2n", 0.2998, 0.5, 0.5439], ["Ge", "1a", 0, 0, 0]], "relaxed_in": "r²SCAN", "starting_structure": "a calculated one from the Alexandria database"}, "ground_state": {"method": "r²SCAN", "program": "our DFT code", "energy_above_hull_meV_per_atom": 92, "magnetic_order": "none"}, "run_times": {"this_property": ["Our DFT code, r²SCAN single point with Bader charges (9 atoms, 720 k-points): 29 s on 16 vCPUs (Intel Xeon)."]}}